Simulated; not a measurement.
{"formula": "Tm2CoIn8", "space_group": "P4/mmm", "property": "plasma frequency and Fermi velocity", "method": {"name": "r²SCAN", "program": "Our DFT code and BoltzTraP2 26.3.1", "known_error": "In our tests on 28 metals, its plasma frequencies missed the measured ones by 13% in the median and were mostly too high, most of all in the magnets Fe and FeSn, at 1.7 and 2.6 times the measured."}, "notes": ["BoltzTraP2 interpolated the bands from 3675 irreducible k-points. The sums over the Fermi surface are at 300 K, without spin–orbit coupling, averaged over magnetic domains. The plasma frequency is Drude's, unscreened. All electrons are taken to have one mean free path λ, which isn't calculated. Correlations that make electrons heavier are left out.", "These are the figures of the magnetic order that is given, and can change much with that order.", "The remaining notes are on the crystal's structure and ground state.", "Tm is calculated as trivalent, with its 4f electrons held in the core, so their moment and levels are left out. Its PAW file is pslibrary's, regenerated with an added f projector that was set by agreement with VASP."], "caution": "The crystal's structure or ground state is in some doubt; see the notes after the results.", "values": {"plasma_frequency_eV": 4.21, "rms_fermi_velocity_1e5_m_per_s": 6.29, "resistivity_times_mean_free_path_1e-16_ohm_m2": 19.0, "lowest_plasma_frequency_eV": 2.97, "highest_plasma_frequency_eV": 4.71, "resistivity_times_mean_free_path_along_best_axis_1e-16_ohm_m2": 15.6, "resistivity_times_mean_free_path_along_worst_axis_1e-16_ohm_m2": 33.7}, "structure": {"cell": {"a": 4.536, "c": 12}, "sites": [["Tm", "2g", 0, 0, 0.3072], ["Co", "1a", 0, 0, 0], ["In", "2e", 0, 0.5, 0.5], ["In", "2h", 0.5, 0.5, 0.3067], ["In", "4i", 0, 0.5, 0.1197]], "relaxed_in": "r²SCAN", "starting_structure": "a calculated one from the Materials Project"}, "ground_state": {"method": "r²SCAN", "program": "our DFT code", "energy_above_hull_meV_per_atom": 0, "magnetic_order_without_4f_moments": "antiferromagnetic", "kind_of_order_is_decided_in_this_method": false}, "notes_on_the_results": {"notes": ["The plasma frequency is 4.71 eV in the ab plane and 2.97 along c, with a root mean square of 4.21. On their own k-mesh, these sums have 0.38 states per eV and atom at the Fermi level.", "The resistivity times λ is 15.6 × 10⁻¹⁶ Ω m² in the ab plane and 33.7 along c, with a harmonic mean of 19.0.", "The remaining notes are on the crystal's structure and ground state.", "The magnetic order is undecided, since the lowest states are too close to rank with confidence. Only some starts reach its moments, and DFT often gives such a metal moments that the real one lacks, so this one's may not be real."]}, "run_times": {"this_property": ["Our DFT code, r²SCAN single point with band energies, 19 runs (22 atoms, 256 k-points, spin-polarised): from 67 s (bands at 36 k-points) to 5.4 min (bands at 525 k-points) on 16 vCPUs (AMD EPYC), summing to 69 min.", "BoltzTraP2, band interpolation and Boltzmann transport, 5 runs (22 atoms, 22 bands): from 5 s (36 irreducible k-points) to 14 s (1,338 irreducible k-points) on 4 vCPUs, summing to 40 s.", "BoltzTraP2, band interpolation and Boltzmann transport (22 atoms, 22 bands, 3,675 irreducible k-points): 64 s on 32 vCPUs (AMD EPYC).", "Together these used 19 vCPU-hours."]}}